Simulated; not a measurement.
{"material": "amorphous SiO₂/largely crystalline HfO₂ with an oxide layer of 75% Al and 25% Gd", "family": "dipole layers between amorphous silica and largely crystalline hafnia", "design": {"dopant": "Al", "codopant": "Gd", "share": 25}, "added_cations_1e14_per_cm2": {"Al": 5.44, "Gd": 1.81}, "method": "Learned potentials made this structure. NEP89 quenched the two films, and PET-MAD relaxed them, and then, with every mass set to 25 u, melted the middle of the stack at 5000 K, held it at 3200 K for 4.5 ps, cooled it to 1400 K in 9 ps and then to 100 K, and relaxed it. r²SCAN in VASP at 420 eV (PAW, Γ point, dipole correction) then relaxed it for up to 12 steps, towards 0.12 eV/Å. Atoms tagged 0 stayed where the potentials put them, and those tagged 2 moved as one body. A threshold shift is the vacuum step of a blank, which is the same stack with a layer of HfO₂, less this stack's. The learned potential is poor for open 4f shells, so it melted Y in place of Gd, and only the DFT relaxation tells the two apart. There Gd is trivalent, with its 4f electrons held in the core, so their levels are left out of the gap. Our DFT code has no PAW file of Eu, Gd or Yb with 4f in the core, so VASP calculated these cells. The undoped ones are our DFT code's.", "check_against_measurements": "This method missed its check: for six elements, differences between mean shifts were 0.32 V off, where 0.25 was allowed and predicting no change gives 0.44. That supports a large change's direction, and not its size. The other quantities are unchecked. Measured with Al alone, in other stacks: +40 mV for each 10¹⁴/cm² (Suarez-Segovia et al., IEEE Electron Device Letters), and +0.12 V for 0.56 nm of its oxide (Zheng et al., IEEE Transactions on Electron Devices, 2022). Measured with Gd alone, in other stacks: about −0.35 V from a cap of unknown dose, though +0.11 V without the gate's silicon overlayer (Caraveo-Frescas et al., Applied Physics Letters, 2012).", "limits": "There is no silicon channel, gate metal or fixed charge, and the layer was put at the interface by hand. The potentials have no explicit long-range electrostatics. PET-MAD's energies favour large dipoles more than r²SCAN's do, so it probably exaggerates differences between layers. The slab's free faces can set its gap. The melt's height is fixed by an assumed volume for each oxide, which the added thickness mostly repeats.", "note": "This is one small glass. Its step scatters from glass to glass by 0.6 to 1.2 V, depending on the layer, so only the mean of many is a prediction. A state's shares are of its weight inside VASP's PAW spheres, and another division would give other shares.", "zero_of_the_shifts": "The blank only adds HfO₂ to HfO₂, which should shift nothing, yet its vacuum step lies 0.26 ± 0.05 V from that of the stack with no layer, for an unknown cause. So the zero of these shifts is unsure by about that much, and those from the blank were mostly more negative than the measured ones. This layer's mean shift is negative from the blank and positive from the stack with no layer, so the calculation doesn't show which way it moves a threshold.", "threshold_shift_of_all_cells_V": {"mean": -0.094, "standard_error": 0.076, "cells": 127, "mean_from_the_stack_with_no_layer": 0.171}, "r2SCAN": {"vacuum_step_hafnia_less_silica_eV": 0.31, "slab_gap_eV": 3.641, "highest_filled_state_shares": {"O": 0.94, "Si": 0.0, "Hf": 0.06, "Al": 0.0, "Gd": 0.0}, "lowest_empty_state_shares": {"O": 0.61, "Si": 0.37, "Hf": 0.0, "Al": 0.0, "Gd": 0.01}, "threshold_shift_V": -1.932, "largest_force_left_eV_per_angstrom": 0.076, "dopants": {"Al": {"effective_coordination_number": 4.12, "oxygen_bond_angstrom": 1.786, "share_of_its_oxygens_on_Si": 0.3, "share_of_its_oxygens_on_Hf": 0.78}, "Gd": {"effective_coordination_number": 5.52, "oxygen_bond_angstrom": 2.275, "share_of_its_oxygens_on_Si": 0.75, "share_of_its_oxygens_on_Hf": 0.42}}, "Si_O_Si_bridges": 40, "oxygens_on_one_Si": 15, "O_O_bonds": 0}, "structure_from_the_learned_potentials": {"cell_angstrom": [10.5, 10.5, 28.0], "elements": "O Si O Si O O O Si Si Si Si O O O O O O O Si O O O O O O O O Si Si O O O Si Si Si Si O O O O O Si O Si Si O O Si O O O Si Si Si O O Si O O O O O O O O O O Si Si O O Si O O O O Hf O Hf O Hf O O O O O O O Hf O O O O Hf O Hf Hf Hf Hf Hf O O O O O O O O Hf Hf O O O O O O O O Hf Hf O O Hf O Hf O O Hf O Hf O Hf O O Hf O Hf O Hf Hf O Hf O O O Al Al O O Al Al Gd O O O Gd Al O O O O Al O O", "tags": "11100011011101111000110011011101001011001111000111100000000100000100000112211211111112122112122122112222121111211122211212222222211211212212112211111111111111111111", "positions_angstrom": [[7.561, 6.921, 12.458], [2.435, 3.266, 14.266], [6.62, 2.386, 9.926], [8.991, 2.382, 6.176], [5.299, 9.043, 7.075], [9.316, 6.219, 5.09], [2.187, 2.481, 12.871], [8.418, 10.041, 13.547], [4.609, 7.704, 7.658], [0.306, 4.366, 10.035], [9.777, 1.548, 10.666], [2.956, 1.573, 10.584], [9.418, 9.768, 7.437], [0.348, 0.386, 11.016], [7.321, 5.618, 9.905], [2.885, 6.622, 11.047], [4.317, 5.115, 9.358], [3.86, 3.095, 7.963], [1.38, 1.75, 6.535], [6.755, 5.609, 5.082], [0.111, 4.719, 11.651], [4.647, 7.641, 9.286], [10.026, 8.776, 5.089], [5.055, 3.831, 5.823], [7.889, 5.84, 14.872], [8.713, 0.879, 9.66], [8.08, 2.36, 7.53], [4.275, 6.42, 10.354], [7.405, 7.203, 14.066], [6.166, 3.138, 14.474], [10.437, 7.407, 7.288], [9.033, 2.221, 11.964], [5.292, 5.45, 5.756], [2.692, 6.386, 6.107], [2.942, 1.286, 9.063], [8.342, 5.941, 8.716], [5.391, 6.014, 11.49], [10.39, 2.814, 9.867], [0.071, 2.704, 6.448], [8.96, 0.892, 5.471], [1.851, 4.29, 9.481], [3.132, 1.297, 12.254], [9.829, 5.405, 9.267], [10.278, 9.334, 11.274], [9.948, 10.167, 5.939], [8.339, 5.241, 7.275], [8.464, 3.611, 5.257], [7.485, 1.568, 8.855], [8.823, 9.69, 11.999], [0.589, 8.336, 12.179], [7.598, 4.388, 12.176], [4.161, 2.634, 6.441], [5.199, 0.071, 7.59], [8.218, 5.172, 5.656], [0.951, 0.298, 5.937], [2.693, 2.35, 5.769], [10.4, 7.28, 5.657], [2.547, 5.174, 7.2], [3.906, 0.121, 8.568], [10.193, 8.719, 9.741], [8.208, 7.57, 8.556], [5.4, 6.366, 7.123], [3.919, 6.022, 5.073], [6.625, 0.3, 8.298], [1.715, 1.569, 8.098], [4.675, 1.562, 12.621], [4.995, 1.237, 6.464], [9.597, 8.398, 8.287], [3.162, 4.442, 8.528], [3.12, 7.67, 7.001], [1.366, 6.71, 5.255], [6.986, 5.75, 11.487], [2.765, 0.996, 17.373], [1.869, 9.75, 22.923], [1.87, 6.252, 22.927], [6.623, 4.134, 17.312], [4.71, 4.565, 18.513], [1.868, 2.75, 22.924], [1.444, 9.993, 17.536], [0.255, 6.149, 19.38], [9.798, 1.947, 15.512], [1.33, 2.71, 15.455], [2.86, 7.661, 14.151], [1.099, 5.28, 16.848], [3.968, 7.872, 16.81], [4.274, 4.503, 20.914], [9.063, 6.555, 17.296], [9.524, 4.508, 20.913], [3.02, 8.001, 22.499], [2.923, 5.93, 18.863], [0.172, 9.958, 19.229], [9.528, 8.0, 20.914], [0.355, 6.633, 14.782], [3.016, 1.001, 22.496], [6.795, 1.003, 21.11], [1.929, 7.121, 15.902], [0.434, 9.75, 21.394], [5.685, 6.252, 21.398], [9.761, 7.799, 18.652], [3.861, 7.673, 18.841], [9.521, 1.007, 20.911], [1.549, 4.503, 21.109], [9.56, 9.754, 22.862], [9.558, 2.755, 22.864], [5.438, 6.364, 19.202], [9.562, 6.252, 22.869], [7.049, 0.484, 13.553], [1.009, 7.981, 17.577], [5.663, 1.114, 15.081], [9.718, 5.356, 15.9], [6.799, 4.504, 21.108], [0.393, 2.735, 19.262], [9.305, 3.548, 16.867], [8.296, 9.076, 18.29], [4.27, 1.002, 20.914], [7.121, 6.252, 22.927], [4.311, 9.753, 22.871], [1.709, 9.346, 15.615], [4.255, 0.913, 18.793], [8.266, 1.003, 22.495], [5.359, 1.281, 17.11], [4.311, 6.25, 22.867], [8.27, 8.001, 22.498], [1.554, 8.002, 21.108], [3.017, 4.5, 22.498], [7.118, 2.754, 22.925], [6.801, 8.001, 21.11], [5.681, 2.753, 21.397], [7.12, 9.751, 22.924], [7.104, 10.452, 17.744], [9.62, 3.706, 14.29], [5.682, 9.751, 21.398], [2.942, 3.454, 18.077], [10.452, 0.931, 17.189], [0.431, 2.753, 21.394], [8.164, 1.589, 18.63], [8.268, 4.503, 22.497], [1.545, 1.002, 21.107], [1.287, 4.581, 18.705], [0.433, 6.253, 21.398], [5.26, 2.722, 19.297], [6.047, 4.819, 15.51], [4.276, 8.008, 20.916], [4.308, 2.752, 22.866], [4.441, 5.105, 16.544], [7.797, 2.832, 17.43], [2.744, 9.44, 14.16], [6.384, 9.642, 16.083], [4.342, 9.963, 14.766], [9.317, 3.873, 12.591], [5.09, 8.544, 15.588], [1.567, 6.488, 12.705], [2.443, 4.832, 14.089], [3.019, 9.582, 18.888], [2.58, 10.384, 12.719], [6.652, 2.27, 12.108], [2.705, 2.52, 16.614], [8.151, 8.605, 14.299], [7.721, 1.552, 16.117], [3.7, 2.558, 15.14], [5.65, 9.961, 19.13], [9.891, 1.196, 19.009], [9.566, 0.397, 14.305], [5.874, 7.172, 14.704]]}, "structure_after_r2SCAN": {"cell_angstrom": [10.5, 10.5, 28.0], "elements": "O Si O Si O O O Si Si Si Si O O O O O O O Si O O O O O O O O Si Si O O O Si Si Si Si O O O O O Si O Si Si O O Si O O O Si Si Si O O Si O O O O O O O O O O Si Si O O Si O O O O Hf O Hf O Hf O O O O O O O Hf O O O O Hf O Hf Hf Hf Hf Hf O O O O O O O O Hf Hf O O O O O O O O Hf Hf O O Hf O Hf O O Hf O Hf O Hf O O Hf O Hf O Hf Hf O Hf O O O Al Al O O Al Al Gd O O O Gd Al O O O O Al O O", "tags": "11100011011101111000110011011101001011001111000111100000000100000100000112211211111112122112122122112222121111211122211212222222211211212212112211111111111111111111", "positions_angstrom": [[7.605, 7.053, 12.31], [2.513, 3.39, 14.137], [6.554, 2.468, 9.822], [8.991, 2.382, 6.176], [5.299, 9.043, 7.075], [9.316, 6.219, 5.09], [2.249, 2.588, 12.755], [8.515, 10.167, 13.437], [4.609, 7.704, 7.658], [0.309, 4.401, 9.968], [9.794, 1.621, 10.577], [3.095, 1.743, 10.509], [9.418, 9.768, 7.437], [0.42, 0.488, 10.832], [7.285, 5.613, 9.855], [2.881, 6.644, 10.912], [4.341, 5.105, 9.334], [3.86, 3.095, 7.963], [1.38, 1.75, 6.535], [6.755, 5.609, 5.082], [0.151, 4.761, 11.567], [4.707, 7.645, 9.274], [10.026, 8.776, 5.089], [5.055, 3.831, 5.823], [7.997, 5.966, 14.712], [8.658, 0.928, 9.674], [8.08, 2.36, 7.53], [4.306, 6.424, 10.321], [7.506, 7.335, 13.934], [6.254, 3.247, 14.298], [10.437, 7.407, 7.288], [9.111, 2.314, 11.889], [5.292, 5.45, 5.756], [2.692, 6.386, 6.107], [2.994, 1.352, 9.018], [8.342, 5.941, 8.716], [5.405, 6.025, 11.475], [10.326, 2.884, 9.715], [0.071, 2.704, 6.448], [8.96, 0.892, 5.471], [1.854, 4.29, 9.452], [3.207, 1.411, 12.162], [9.844, 5.474, 9.237], [10.371, 9.446, 11.192], [9.948, 10.167, 5.939], [8.339, 5.241, 7.275], [8.464, 3.611, 5.257], [7.45, 1.596, 8.834], [8.922, 9.813, 11.891], [0.718, 8.515, 12.128], [7.681, 4.498, 12.12], [4.161, 2.634, 6.441], [5.199, 0.071, 7.59], [8.218, 5.172, 5.656], [0.951, 0.298, 5.937], [2.693, 2.35, 5.769], [10.4, 7.28, 5.657], [2.547, 5.174, 7.2], [3.906, 0.121, 8.568], [10.243, 8.731, 9.709], [8.208, 7.57, 8.556], [5.4, 6.366, 7.123], [3.919, 6.022, 5.073], [6.625, 0.3, 8.298], [1.715, 1.569, 8.098], [4.735, 1.642, 12.605], [4.995, 1.237, 6.464], [9.597, 8.398, 8.287], [3.162, 4.442, 8.528], [3.12, 7.67, 7.001], [1.366, 6.71, 5.255], [7.011, 5.825, 11.437], [2.872, 1.15, 17.22], [2.054, 9.904, 22.669], [2.055, 6.406, 22.673], [6.74, 4.271, 17.097], [4.861, 4.71, 18.307], [2.052, 2.904, 22.669], [1.591, 10.123, 17.337], [0.437, 6.316, 19.145], [9.897, 2.08, 15.378], [1.425, 2.841, 15.323], [2.943, 7.752, 13.991], [1.218, 5.407, 16.659], [4.059, 7.996, 16.602], [4.459, 4.657, 20.659], [9.16, 6.66, 17.156], [9.709, 4.662, 20.658], [3.205, 8.155, 22.244], [3.072, 6.084, 18.638], [0.334, 10.095, 19.008], [9.712, 8.154, 20.66], [0.436, 6.773, 14.663], [3.202, 1.155, 22.242], [6.98, 1.157, 20.856], [2.043, 7.232, 15.761], [0.619, 9.904, 21.14], [5.87, 6.406, 21.144], [9.893, 7.941, 18.448], [4.012, 7.808, 18.636], [9.706, 1.161, 20.657], [1.734, 4.657, 20.855], [9.745, 9.908, 22.608], [9.743, 2.909, 22.609], [5.595, 6.516, 18.956], [9.747, 6.406, 22.615], [7.124, 0.566, 13.409], [1.119, 8.12, 17.378], [5.694, 1.212, 14.889], [9.825, 5.485, 15.772], [6.984, 4.658, 20.853], [0.568, 2.871, 19.022], [9.416, 3.68, 16.722], [8.484, 9.247, 17.985], [4.455, 1.156, 20.659], [7.306, 6.406, 22.672], [4.496, 9.907, 22.617], [1.806, 9.476, 15.428], [4.408, 1.046, 18.573], [8.451, 1.157, 22.241], [5.466, 1.418, 16.886], [4.496, 6.404, 22.612], [8.455, 8.155, 22.243], [1.739, 8.156, 20.853], [3.202, 4.654, 22.243], [7.303, 2.908, 22.67], [6.986, 8.155, 20.855], [5.866, 2.907, 21.143], [7.305, 9.905, 22.67], [7.257, 10.596, 17.497], [9.729, 3.838, 14.184], [5.867, 9.905, 21.144], [3.097, 3.617, 17.901], [10.591, 1.058, 16.99], [0.616, 2.907, 21.14], [8.303, 1.706, 18.423], [8.453, 4.657, 22.243], [1.73, 1.156, 20.852], [1.443, 4.732, 18.517], [0.618, 6.407, 21.143], [5.433, 2.865, 19.052], [6.145, 4.935, 15.32], [4.461, 8.162, 20.662], [4.493, 2.906, 22.612], [4.558, 5.251, 16.341], [7.901, 2.968, 17.259], [2.795, 9.523, 13.963], [6.455, 9.791, 15.864], [4.393, 10.071, 14.561], [9.372, 3.956, 12.516], [5.166, 8.679, 15.39], [1.575, 6.566, 12.612], [2.529, 4.951, 13.945], [3.187, 9.705, 18.645], [2.645, 10.48, 12.528], [6.699, 2.376, 12.025], [2.805, 2.668, 16.471], [8.287, 8.713, 14.169], [7.847, 1.694, 15.938], [3.788, 2.69, 14.989], [5.823, 10.116, 18.89], [10.041, 1.339, 18.786], [9.663, 0.538, 14.165], [5.971, 7.311, 14.532]]}, "run_times": ["melt and quench of 2 cells with the learned potential PET-MAD, 64 runs (164 atoms): 2,095 to 5,584 s each on 4 vCPUs (AMD EPYC, Intel Xeon).", "r²SCAN relaxation in VASP, 128 runs (164 atoms): 663 to 18,390 s each on 16 vCPUs (AMD EPYC, Intel Xeon).", "HSE06 single point in VASP, 4 runs (164 atoms): 1,049 to 1,639 s each on 16 vCPUs (AMD EPYC, Intel Xeon)."]}